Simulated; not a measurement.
{"film": "amorphous In–Ga–Zn oxide (In:Ga:Zn = 1:1:2)", "defect": "an oxygen vacancy", "method": "Plane-wave PAW DFT in VASP 6.6.1, with the potentials In_d, Ga_d_GW, Zn, O and H, at 450 eV, in a periodic amorphous cell of about 72 metal atoms, made self-consistent at the one k-point (¼, ¼, ¼). Each run begins with a rough one in PBEsol, which in a charged cell gives a BRMIX warning, as it starts from neutral atoms. Every run is a single point at a structure that r²SCAN relaxed in our DFT code, in a cell that a learned potential had quenched. A defect's structure is a minimum from a search about one site. It needn't be the lowest there, nor its charge the stable one. The cell has one defect for about 100 O, and a uniform background cancels any charge. Its O are matched to the perfect film's by the least movement, which also names any vacant site, and a distance from the defect is from the nearest of that site and its H. The O K edge is the absorption of X-rays by one O's 1s electron, in the dipole approximation, as the mean of three polarisations. The cell is made self-consistent, without spin, with a whole 1s electron or half of one taken from that O and from the cell, in the meta-GGA r²SCAN or LAK. With that density held, the empty levels are found at four special k-points. A line's energy is its level, plus the cost in total energy of the whole hole in the same functional, plus one constant for each method, which puts crystalline ZnO's highest peak at 537.6 eV, the median of seven published spectra, which span 1.1 eV. Lines are Gaussians, 1 eV wide at half height, and there are no vibrations or excitations of a second electron. Everything is for 528 to 548 eV. The edge is where the cross-section first reaches 0.25 Mb, the mean energy is weighted by it, and a peak is a maximum that stands out by 3% of the highest. An initial-state shift is the depth of r²SCAN's 1s level with no hole, less the mean in the perfect cell. For that, the levels of the half of the atoms that lie furthest from the defect are aligned with the perfect cell's. The O is the hydroxyl's, or at a vacancy the one within 4 Å whose level the vacancy changes most, up or down. It's compared with the O at the same site of the perfect film. A film's spectrum would be the mean over all its O. In, Ga and Zn count as bonded to O within 2.65, 2.35 and 2.5 Å, and to H within 2.45, 2.2 and 2.25, and H to O within 1.3.", "film's_making": "The film is modelled by 8 cubic, periodic and stoichiometric cells of 162 atoms, with no surface and no hydrogen of their own. A learned potential cooled each from a melt, at 30 K/ps from 1,900 to 700 K, at no pressure. Most compositions were cooled more slowly, but those like this one then tend to crystallise. r²SCAN relaxed the cells to zero pressure, though a cube keeps a shear stress of about 1 GPa, and aged them: it put a vacancy (neutral, and +2) or a proton at each O, or a hydride beside each metal atom, relaxed, undid that and relaxed again, and kept any form that was over 0.04 eV lower with no O–O or metal–metal bond. A wider search can still find lower ones. A sputtered or ALD film isn't made so, and its structure may differ.", "known_errors": "At three sites in r²SCAN with a whole hole, a 3×3×3 mesh in place of the four k-points changed the cross-section by 1% on average, and moved the edge and peaks by at most 0.1 eV, though a faint peak can come or go. No larger cell was tried, and no second code has repeated a spectrum.", "lab_check": "Six measured peaks of crystalline β-Ga₂O₃, In₂O₃ and Mg(OH)₂ were compared with our nearest ones. On the scale that we had fixed beforehand, from the highest peaks of ZnO and MgO, r²SCAN's with a whole hole were 1.0 eV off on average, or 30% of the peaks' spacing, which misses our bar of 15%. That matched different peaks of MgO, so after seeing the spectra we set the scale here on ZnO alone. On it the miss is 0.5 eV (15%) with a whole hole in either functional, which is no fresh test. Half a hole does as well on the oxides, but gives no separate first peak in the hydroxide. The heights weren't checked, and we found no measured spectrum of a film like these or of a defect.", "series": "O K edges: oxygen vacancies in amorphous In–Ga–Zn oxide (In:Ga:Zn = 1:1:2)", "cell": {"name": "cell 8, site 133", "atoms_with_no_defect": "In18 Ga18 Zn36 O90", "side_Å": 12.73, "film's_density_g/cm³": 5.67}, "charge": "0", "metals_about_the_vacant_site_in_the_perfect_film": "In2Zn2", "atoms_within_4_Å_of_the_defect_or_described_below,_by_their_numbers_in_this_cell,_xyz_in_Å": "the vacant site: 0.00 0.00 0.00; Zn 65: -0.94 -1.29 -0.22; In 8: -1.18 1.37 -0.55; In 13: 0.82 -0.19 -2.29; O 102: 0.13 -2.17 1.24; Zn 47: 0.88 -0.66 2.32; O 88: 0.75 2.77 -0.09; O 117: -0.95 0.93 -2.68; O 74: -0.60 -2.05 -2.15; O 112: 0.95 1.38 2.60; O 80: 2.00 -1.94 -1.56; O 73: -1.53 2.52 1.35; Ga 24: 0.27 2.82 1.68; O 155: -2.80 -1.83 -0.48; O 78: 3.23 0.93 0.66; O 99: 2.01 1.57 -2.29; Zn 43: 1.60 -3.03 0.12; Zn 52: 2.60 2.28 -0.63; O 93: -3.32 1.14 -0.30; O 81: -0.33 -0.70 3.88", "about_this_form": ["In r²SCAN this form's highest filled level lies 0.3 to 0.7 eV under the conduction edge. "], "O": "atom 102", "is": "the most changed O within 4 Å", "neighbours_(and_how_many_O_each_metal_has)": "Ga at 1.94 Å (4 O), Zn at 2.00 Å (4 O), Zn at 2.02 Å (3 O), Zn at 2.04 Å (4 O)", "from_the_defect_Å": 2.5, "in_the_perfect_film": "Ga at 1.88 Å (4 O), Zn at 1.97 Å (4 O), Zn at 1.99 Å (4 O), Zn at 2.13 Å (5 O)", "moved_from_there_Å": 0.22, "initial-state_shift_in_r²SCAN_eV": 0.84, "of_which_the_change_from_the_perfect_film_eV": 0.39, "absorption_in_the_perfect_film": {"cross-section_in_Mb_at_every_0.5_eV_from_528_eV": {"r²SCAN, whole hole": "0.00 0.00 0.00 0.00 0.00 0.00 0.01 0.02 0.08 0.20 0.41 0.75 1.11 1.32 1.33 1.10 0.87 0.73 0.71 0.79 0.81 0.74 0.65 0.55 0.49 0.47 0.48 0.43 0.43 0.47 0.47 0.40 0.37 0.37 0.40 0.40 0.40 0.38 0.37 0.35 0.33", "r²SCAN, half a hole": "0.00 0.00 0.00 0.00 0.00 0.01 0.02 0.06 0.13 0.23 0.38 0.61 0.89 1.17 1.28 1.23 1.05 0.86 0.90 1.06 1.08 0.99 0.84 0.72 0.65 0.64 0.56 0.52 0.56 0.62 0.59 0.50 0.46 0.47 0.48 0.48 0.47 0.45 0.42 0.38 0.39", "LAK, whole hole": "0.00 0.00 0.00 0.00 0.00 0.00 0.01 0.03 0.09 0.23 0.47 0.83 1.14 1.25 1.20 1.03 0.83 0.69 0.68 0.77 0.79 0.72 0.61 0.52 0.47 0.46 0.46 0.42 0.41 0.46 0.46 0.39 0.36 0.36 0.38 0.39 0.39 0.37 0.36 0.34 0.32"}, "peaks_in_eV_(and_Mb)": {"r²SCAN, whole hole": "534.7 (1.36), 537.8 (0.81), 542.7 (0.48)", "r²SCAN, half a hole": "535.0 (1.28), 537.7 (1.09), 542.6 (0.62)", "LAK, whole hole": "534.6 (1.25), 537.8 (0.80), 542.7 (0.47)"}, "edge_eV": {"r²SCAN, whole hole": 532.64, "r²SCAN, half a hole": 532.59, "LAK, whole hole": 532.54}, "mean_energy_eV": {"r²SCAN, whole hole": 538.72, "r²SCAN, half a hole": 539.04, "LAK, whole hole": 538.66}}, "absorption_with_the_defect": {"cross-section_in_Mb_at_every_0.5_eV_from_528_eV": {"r²SCAN, whole hole": "0.00 0.00 0.00 0.00 0.00 0.00 0.01 0.04 0.11 0.27 0.46 0.74 1.16 1.39 1.28 1.07 1.00 0.95 0.87 0.79 0.78 0.77 0.63 0.45 0.35 0.31 0.31 0.30 0.31 0.32 0.33 0.37 0.42 0.45 0.45 0.44 0.42 0.43 0.42 0.37 0.33", "r²SCAN, half a hole": "0.00 0.00 0.00 0.00 0.00 0.01 0.04 0.09 0.18 0.30 0.42 0.64 0.97 1.25 1.30 1.21 1.19 1.17 1.10 1.09 1.15 1.06 0.82 0.58 0.47 0.44 0.40 0.39 0.39 0.38 0.40 0.45 0.50 0.53 0.52 0.50 0.51 0.50 0.45 0.40 0.38", "LAK, whole hole": "0.00 0.00 0.00 0.00 0.00 0.00 0.01 0.05 0.14 0.31 0.50 0.80 1.18 1.33 1.19 1.01 0.97 0.90 0.81 0.76 0.77 0.74 0.58 0.42 0.33 0.30 0.30 0.30 0.30 0.31 0.32 0.37 0.41 0.43 0.43 0.42 0.41 0.42 0.40 0.36 0.33"}, "peaks_in_eV_(and_Mb)": {"r²SCAN, whole hole": "534.5 (1.40), 544.8 (0.45)", "r²SCAN, half a hole": "534.8 (1.32), 538.0 (1.15), 544.6 (0.53)", "LAK, whole hole": "534.5 (1.33), 544.8 (0.43)"}, "edge_eV": {"r²SCAN, whole hole": 532.45, "r²SCAN, half a hole": 532.27, "LAK, whole hole": 532.34}, "mean_energy_eV": {"r²SCAN, whole hole": 538.57, "r²SCAN, half a hole": 538.78, "LAK, whole hole": 538.5}}, "change_from_the_perfect_film_eV": {"edge": {"r²SCAN, whole hole": -0.19, "r²SCAN, half a hole": -0.32, "LAK, whole hole": -0.21}, "mean energy": {"r²SCAN, whole hole": -0.16, "r²SCAN, half a hole": -0.26, "LAK, whole hole": -0.15}}, "run_times": ["r²SCAN ground state, with core levels and field gradients, in VASP, 2 runs (161 to 162 atoms): 635 to 724 s each on 16 vCPUs (AMD EPYC).", "r²SCAN single point with a core hole, and its absorption at that density, in VASP, 2 runs (161 to 162 atoms): 2,127 to 2,637 s each on 16 vCPUs (AMD EPYC).", "r²SCAN single point with half a core hole, and its absorption at that density, in VASP, 2 runs (161 to 162 atoms): 1,439 to 1,999 s each on 16 vCPUs (AMD EPYC, Intel Xeon).", "LAK single point with a core hole, and its absorption at that density, in VASP, 2 runs (161 to 162 atoms): 1,372 to 3,091 s each on 16 vCPUs (AMD EPYC, Intel Xeon).", "LAK ground state, with core levels and field gradients, in VASP, 2 runs (161 to 162 atoms): 743 to 1,160 s each on 16 vCPUs (AMD EPYC, Intel Xeon)."]}